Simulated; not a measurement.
{"formula": "NiPt", "space_group": "C2/m", "property": "Bader charges", "method": {"name": "r²SCAN, with Bader's analysis of the density", "program": "our DFT code", "known_error": "In our tests on over 100 crystals, our DFT code's and VASP's mean charges of an element differed by 0.01 e in the median, and by about 0.3 e at most, in perchlorates, where our DFT code's match a calculation with all the electrons."}, "notes": ["A Bader charge is not an oxidation state: in a salt it's usually smaller, and in an alloy it also counts how the atoms share the space.", "Our own script averages the atoms' charges, and gives any maximum of the density on a bond between two like atoms of a non-metal or metalloid to those atoms.", "Electrons between the atoms, as in an electride, count as an atom's unless the density has a maximum there.", "The values leave out spin–orbit coupling.", "The remaining notes are on the crystal's structure and ground state.", "r²SCAN can give a metal moments that are too large, or that the real one lacks, and can choose the wrong order."], "caution": "The crystal's structure or ground state is in some doubt; see the notes after the results.", "values": {"mean_charges_e": {"Ni": 0.37, "Pt": -0.37}, "mean_basin_volumes_Å3": {"Ni": 10.1, "Pt": 16.2}}, "structure": {"cell": {"a": 8.835, "b": 2.71, "c": 4.486, "beta": 101.94}, "sites": [["Ni", "4i", 0.1308, 0, 0.3702], ["Pt", "4i", 0.3803, 0, 0.146]], "relaxed_in": "r²SCAN", "starting_structure": "a calculated one from the Alexandria database"}, "ground_state": {"method": "r²SCAN", "program": "our DFT code", "energy_above_hull_meV_per_atom": 35, "magnetic_order": "ferromagnetic"}, "notes_on_the_results": {"notes": ["The remaining notes are on the crystal's structure and ground state.", "The crystal's relaxation began in space group Imma with 4 atoms in the primitive cell, and didn't keep that symmetry.", "The crystal lies 35 meV per atom above another structure of this formula, one from the Materials Project in space group P4/mmm."]}, "run_times": {"this_property": ["Our DFT code, r²SCAN single point with Bader charges (8 atoms, 1,920 k-points, spin-polarised): 82 s on 16 vCPUs (AMD EPYC)."]}}